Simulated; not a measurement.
{"formula": "VO(SeO3)·H2O", "space_group": "P-1", "property": "infrared spectrum", "method": {"name": "r²SCAN+U+rVV10 (U = 1 eV on V), from the harmonic vibrations at Γ and the Born charges, with those charges from Berry phases, and with the electronic permittivity in HSE06", "program": "dft", "known_error": "In our tests of r²SCAN on 200 measured infrared and Raman lines of 41 crystals, half of the frequencies were within 1.6% and nine in ten within 7%, soft ones worst, but no intensity was compared with a measurement; none of those tests was on a magnet."}, "notes": ["In our tests HSE06's electronic permittivity was 5% below the measured one in MnO, and 7 to 25% below PBEsol+U's in four oxides.", "By symmetry, the optical modes are 27Ag, seen in Raman spectra alone; and 24Au, seen in infrared spectra alone.", "Only a few kinds of bond are examined in naming a mode's motion, so it may also stretch others.", "The lines are at their harmonic, transverse frequencies. Stability away from Γ wasn't calculated. Intensities are areas, averaged over directions and for a mole of the formula as it's written. A relative one has the largest as 100, and is null where symmetry forbids the line. Only the main shares of the kinetic energy are given.", "Harmonic stretches of bonds to H lie several per cent above the real ones.", "The remaining notes are on the crystal's structure and ground state.", "r²SCAN+U+rVV10 can choose the wrong magnetic order, or give one to a crystal that really has none.", "A U can give moments to a compound with one d electron that really has none, as it does the metal SrVO₃, and VO₂, whose ions really pair."], "caution": "The crystal's structure or ground state is in some doubt; see the notes after the results.", "structure": {"cell": {"a": 5.815, "b": 6.062, "c": 6.291, "alpha": 93.61, "beta": 101.22, "gamma": 116.16}, "sites": [["V", "2i", 0.2272, 0.2091, 0.1891], ["H", "2i", 0.3122, 0.7974, 0.0496], ["H", "2i", 0.4777, 0.8893, 0.2938], ["Se", "2i", 0.1524, 0.3082, 0.6596], ["O", "2i", 0.1105, 0.4016, 0.2102], ["O", "2i", 0.1271, 0.1111, 0.8584], ["O", "2i", 0.3071, 0.192, 0.5129], ["O", "2i", 0.3611, 0.9201, 0.1787], ["O", "2i", 0.3977, 0.5776, 0.8066]], "relaxed_in": "r²SCAN+U+rVV10 (U = 1 eV on V)", "starting_structure": "a calculated one from the Materials Project"}, "values": {"infrared_active_lines": 24, "strongest_line_cm-1": 3474, "its_intensity_km_per_mol": 1467, "total_intensity_km_per_mol": 7089, "highest_polar_longitudinal_frequency_cm-1": 3692, "lines": [{"frequency_cm-1": 113, "symmetry": "Ag", "relative_intensity": null, "raman_active": true, "kinetic_energy": "O 46%, V 27%, Se 26%"}, {"frequency_cm-1": 119, "symmetry": "Au", "relative_intensity": 16, "raman_active": false, "kinetic_energy": "O 77%, H 15%"}, {"frequency_cm-1": 126, "symmetry": "Ag", "relative_intensity": null, "raman_active": true, "kinetic_energy": "O 54%, Se 34%"}, {"frequency_cm-1": 131, "symmetry": "Ag", "relative_intensity": null, "raman_active": true, "kinetic_energy": "O 55%, Se 35%"}, {"frequency_cm-1": 138, "symmetry": "Au", "relative_intensity": 3, "raman_active": false, "kinetic_energy": "O 88%"}, {"frequency_cm-1": 142, "symmetry": "Ag", "relative_intensity": null, "raman_active": true, "kinetic_energy": "O 44%, V 28%, Se 27%"}, {"frequency_cm-1": 147, "symmetry": "Au", "relative_intensity": 2, "raman_active": false, "kinetic_energy": "O 84%"}, {"frequency_cm-1": 153, "symmetry": "Ag", "relative_intensity": null, "raman_active": true, "kinetic_energy": "Se 57%, O 32%"}, {"frequency_cm-1": 169, "symmetry": "Ag", "relative_intensity": null, "raman_active": true, "kinetic_energy": "O 85%"}, {"frequency_cm-1": 190, "symmetry": "Au", "relative_intensity": 3, "raman_active": false, "kinetic_energy": "O 76%"}, {"frequency_cm-1": 207, "symmetry": "Au", "relative_intensity": 4, "raman_active": false, "kinetic_energy": "O 38%, V 28%, Se 24%"}, {"frequency_cm-1": 207, "symmetry": "Ag", "relative_intensity": null, "raman_active": true, "kinetic_energy": "O 79%", "motion": "shifts H₂O groups"}, {"frequency_cm-1": 218, "symmetry": "Ag", "relative_intensity": null, "raman_active": true, "kinetic_energy": "O 77%"}, {"frequency_cm-1": 227, "symmetry": "Ag", "relative_intensity": null, "raman_active": true, "kinetic_energy": "O 63%, V 27%"}, {"frequency_cm-1": 235, "symmetry": "Au", "relative_intensity": 4, "raman_active": false, "kinetic_energy": "O 66%, V 15%"}, {"frequency_cm-1": 252, "symmetry": "Au", "relative_intensity": 8, "raman_active": false, "kinetic_energy": "H 54%, O 42%"}, {"frequency_cm-1": 267, "symmetry": "Ag", "relative_intensity": null, "raman_active": true, "kinetic_energy": "O 84%"}, {"frequency_cm-1": 268, "symmetry": "Au", "relative_intensity": 5, "raman_active": false, "kinetic_energy": "O 78%"}, {"frequency_cm-1": 306, "symmetry": "Ag", "relative_intensity": null, "raman_active": true, "kinetic_energy": "O 61%, V 23%"}, {"frequency_cm-1": 314, "symmetry": "Au", "relative_intensity": 8, "raman_active": false, "kinetic_energy": "V 40%, O 34%, Se 24%"}, {"frequency_cm-1": 324, "symmetry": "Au", "relative_intensity": 1, "raman_active": false, "kinetic_energy": "O 64%, V 19%, Se 16%"}, {"frequency_cm-1": 327, "symmetry": "Ag", "relative_intensity": null, "raman_active": true, "kinetic_energy": "O 57%, V 30%"}, {"frequency_cm-1": 349, "symmetry": "Ag", "relative_intensity": null, "raman_active": true, "kinetic_energy": "O 63%, V 23%"}, {"frequency_cm-1": 356, "symmetry": "Au", "relative_intensity": 0, "raman_active": false, "kinetic_energy": "O 69%, H 19%", "motion": "shifts H₂O groups"}, {"frequency_cm-1": 386, "symmetry": "Ag", "relative_intensity": null, "raman_active": true, "kinetic_energy": "O 51%, V 38%"}, {"frequency_cm-1": 393, "symmetry": "Au", "relative_intensity": 18, "raman_active": false, "kinetic_energy": "V 45%, O 42%"}, {"frequency_cm-1": 410, "symmetry": "Au", "relative_intensity": 16, "raman_active": false, "kinetic_energy": "O 85%"}, {"frequency_cm-1": 428, "symmetry": "Ag", "relative_intensity": null, "raman_active": true, "kinetic_energy": "O 68%, H 18%"}, {"frequency_cm-1": 463, "symmetry": "Ag", "relative_intensity": null, "raman_active": true, "kinetic_energy": "H 63%, O 32%", "motion": "turns H₂O groups"}, {"frequency_cm-1": 501, "symmetry": "Ag", "relative_intensity": null, "raman_active": true, "kinetic_energy": "H 56%, O 41%", "motion": "turns H₂O groups"}, {"frequency_cm-1": 505, "symmetry": "Au", "relative_intensity": 40, "raman_active": false, "kinetic_energy": "O 81%"}, {"frequency_cm-1": 512, "symmetry": "Ag", "relative_intensity": null, "raman_active": true, "kinetic_energy": "O 78%, H 17%"}, {"frequency_cm-1": 527, "symmetry": "Au", "relative_intensity": 19, "raman_active": false, "kinetic_energy": "O 78%"}, {"frequency_cm-1": 530, "symmetry": "Ag", "relative_intensity": null, "raman_active": true, "kinetic_energy": "O 68%, H 23%"}, {"frequency_cm-1": 568, "symmetry": "Au", "relative_intensity": 8, "raman_active": false, "kinetic_energy": "H 70%, O 26%", "motion": "turns H₂O groups"}, {"frequency_cm-1": 600, "symmetry": "Au", "relative_intensity": 74, "raman_active": false, "kinetic_energy": "O 63%, H 27%", "motion": "stretches Se–O"}, {"frequency_cm-1": 626, "symmetry": "Ag", "relative_intensity": null, "raman_active": true, "kinetic_energy": "O 60%, H 30%", "motion": "stretches Se–O"}, {"frequency_cm-1": 641, "symmetry": "Au", "relative_intensity": 8, "raman_active": false, "kinetic_energy": "H 72%, O 25%", "motion": "turns H₂O groups"}, {"frequency_cm-1": 696, "symmetry": "Ag", "relative_intensity": null, "raman_active": true, "kinetic_energy": "H 50%, O 42%"}, {"frequency_cm-1": 711, "symmetry": "Ag", "relative_intensity": null, "raman_active": true, "kinetic_energy": "O 74%", "motion": "stretches Se–O"}, {"frequency_cm-1": 738, "symmetry": "Au", "relative_intensity": 20, "raman_active": false, "kinetic_energy": "O 86%", "motion": "stretches Se–O"}, {"frequency_cm-1": 839, "symmetry": "Au", "relative_intensity": 33, "raman_active": false, "kinetic_energy": "O 89%", "motion": "stretches Se–O"}, {"frequency_cm-1": 841, "symmetry": "Ag", "relative_intensity": null, "raman_active": true, "kinetic_energy": "O 89%", "motion": "stretches Se–O"}, {"frequency_cm-1": 996, "symmetry": "Au", "relative_intensity": 36, "raman_active": false, "kinetic_energy": "O 77%, V 23%", "motion": "stretches V–O"}, {"frequency_cm-1": 1005, "symmetry": "Ag", "relative_intensity": null, "raman_active": true, "kinetic_energy": "O 77%, V 22%", "motion": "stretches V–O"}, {"frequency_cm-1": 1650, "symmetry": "Au", "relative_intensity": 18, "raman_active": false, "kinetic_energy": "H 93%", "motion": "bends H₂O groups"}, {"frequency_cm-1": 1662, "symmetry": "Ag", "relative_intensity": null, "raman_active": true, "kinetic_energy": "H 93%", "motion": "bends H₂O groups"}, {"frequency_cm-1": 3473, "symmetry": "Ag", "relative_intensity": null, "raman_active": true, "kinetic_energy": "H 95%", "motion": "stretches O–H"}, {"frequency_cm-1": 3474, "symmetry": "Au", "relative_intensity": 100, "raman_active": false, "kinetic_energy": "H 95%", "motion": "stretches O–H"}, {"frequency_cm-1": 3676, "symmetry": "Ag", "relative_intensity": null, "raman_active": true, "kinetic_energy": "H 94%", "motion": "stretches O–H"}, {"frequency_cm-1": 3681, "symmetry": "Au", "relative_intensity": 39, "raman_active": false, "kinetic_energy": "H 94%", "motion": "stretches O–H"}]}, "ground_state": {"method": "r²SCAN+U+rVV10", "program": "dft", "energy_above_hull_meV_per_atom": 8, "magnetic_order": "antiferromagnetic", "kind_of_order_is_decided_in_this_method": false}, "notes_on_the_results": {"notes": ["The Born charges, as means over directions and each element's atoms, are 3.75 for V, 0.60 for H, 3.13 for Se and −1.61 for O. A line's dipole needn't follow from the mean Born charges, since their principal values run from 0.29 to 1.21 for H, from 1.81 to 3.94 for Se and from −3.49 to −0.62 for O.", "The remaining notes are on the crystal's structure and ground state.", "The magnetic order is undecided, since the lowest states are too close to rank with confidence.", "The gap depends on the order: in r²SCAN+U+rVV10 and on the same k-points, another state, with a net moment of 1.0 μB per formula unit, has a gap that is 0.19 eV narrower."]}, "run_times": {"this_property": ["r²SCAN+U+rVV10 finite-difference Γ-point phonons with their ground state (36 atoms, 48 k-points, spin-polarised): 49 min on 16 vCPUs (Intel Xeon).", "r²SCAN+U+rVV10 single point with Berry-phase polarisation, 55 runs (36 atoms, 75 k-points, spin-polarised): 29 s to 2.2 min each on 16 vCPUs, summing to 68 min.", "HSE06 single point (36 atoms, 12 k-points, spin-polarised): 3.1 min on 16 vCPUs (AMD EPYC).", "HSE06 DFPT permittivity and Born charges with their ground state (36 atoms, 12 k-points, further k-points of its own for the field's response, spin-polarised): 14 min on 32 vCPUs (Intel Xeon).", "Together these used 40 vCPU-hours."]}}